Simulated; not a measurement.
{"formula": "MnRhCuZn", "space_group": "I-4m2", "property": "optical response and colour of a metal", "method": {"name": "r²SCAN", "program": "dft", "known_error": "In our tests on 21 metals, its reflectance near 633 nm missed the measured one by 4 percentage points in the median, but by 19 to 28 in copper, TiN and AuAl₂, and in an earlier test by 38 in VN."}, "notes": ["The spectrum is that of independent particles, without local fields or spin–orbit coupling. The free electrons' damping isn't calculated, but taken as 0.1 eV. The transitions between bands are smeared by 0.1 eV, and their lifetimes, which would smooth peaks and dips, are left out.", "A reflectance is a flat surface's at normal incidence, and the colour is that of its mirror reflection in daylight. They and ε are means over polarisations. The film is free-standing and has that mean ε, and the sunlight is AM1.5G. The sphere is far smaller than the wavelength, and a value for a range is a mean over photon energy.", "r²SCAN puts the filled d bands of Cu too high, so any transitions from them begin too low, in a true metal by some tenths of an eV. These are the figures of the magnetic order that is given, and can change much with that order. The plasma energy and colour can be far off if the moments are false.", "The lowest plasmon is taken as the first energy at which ε₁ rises through zero with an ε₂ under 2, or under 5 if that zero is sharp. The strongest peak of energy loss can lie far higher. Over 8 eV ε₁ often grazes zero, so the plasmon can be many eV wide, and another zero could have counted. Its energy hasn't been tested against measurement.", "The remaining notes are on the crystal's structure and ground state.", "r²SCAN can give a metal moments that are too large, or that the real one lacks, and can choose the wrong order."], "caution": "The crystal's structure or ground state is in some doubt; see the notes after the results.", "values": {"unscreened_plasma_energy_of_free_electrons_eV": 3.35, "least_unscreened_plasma_energy_over_polarisations_eV": 3.18, "polarisation_of_plasmon_and_onset": "none, as they are those of the mean ε", "lowest_plasmon_eV": 12.49, "interband_onset_eV": null, "reflectance_percent": {"450 nm": 61, "550 nm": 61, "633 nm": 65, "650 nm": 64}, "permittivity_at_633_nm": {"ε1": -5.4, "ε2": 33}, "interband_ε2": {"0.5 eV": 14, "0.75 eV": 40, "1 eV": 45, "1.25 eV": 48, "1.5 eV": 43, "2 eV": 31, "3 eV": 15, "5 eV": 6.5}, "plasmonic_quality_−ε1/ε2_at_633_nm": 0.17, "colour_CIELAB": {"L*": 83, "a*": 2, "b*": 0, "C*": 2}, "sunlight_absorbed_by_an_opaque_piece_percent": 38, "daylight_through_a_10_nm_film_percent": 16, "width_of_hyperbolic_range_eV": 0.0, "absorption_of_a_small_sphere_in_water_um2_per_um3": {"400 to 700 nm": 12, "700 to 1350 nm": 3.1}, "mean_interband_ε2_from_800_to_2500_nm": 41}, "structure": {"cell": {"a": 3.873, "c": 7.012}, "sites": [["Mn", "2a", 0, 0, 0], ["Rh", "2c", 0, 0.5, 0.25], ["Cu", "2d", 0, 0.5, 0.75], ["Zn", "2b", 0, 0, 0.5]], "relaxed_in": "r²SCAN", "starting_structure": "a calculated one from the Open Quantum Materials Database"}, "ground_state": {"method": "r²SCAN", "program": "dft", "energy_above_hull_meV_per_atom": 12, "magnetic_order": "antiferromagnetic"}, "notes_on_the_results": {"notes": ["The free electrons' plasma energy is 3.35 eV (3.4 across c and 3.2 along c). The mean ε₁ first rises through zero at 0.44 eV, but with an ε₂ of 25 that is too damped to count as a plasmon. The lowest zero that is sharp, or has little loss, is the plasmon at 12.49 eV.", "Up to 8 eV, the mean ε₂ of the transitions between bands has a local peak of 50 at 1.3 eV. It is already over 1 at 0.3 eV, the lowest energy that is looked at, so no onset is given. A clear window, in which it stays under 1 just above the plasmon, is looked for only where the plasmon lies under 5 eV.", "The absorption of a small sphere of it in water has no strong, clear peak between 0.5 and 5 eV, but rises to 79 μm² per μm³ by 5 eV. The sphere's plasmon needs ε₁ near −3.5 and a small ε₂.", "From 1.53 eV to 1.91 eV, ε₁ is negative for one polarisation and positive for another, and that is the widest of several such stretches. But to count as hyperbolic it has to be larger in size than ε₂ in both, and no such range is 0.05 eV wide. Within that stretch it comes nearest at 1.84 eV, where ε is −2.8 + 35i across c and 3.2 + 40i along c.", "The remaining notes are on the crystal's structure and ground state.", "The crystal's relaxation began in space group F-43m with 4 atoms in the primitive cell, and didn't keep that symmetry.", "Against the structure on which the magnetic orders were first compared, the lowest one's relaxation strains the crystal by up to 16.1%."]}, "run_times": {"this_property": ["r²SCAN single point with independent-particle optics (8 atoms, 810 k-points, 405-point k-mesh for the optics, 119 bands, k·p interpolation between the k-points, spin-polarised): 2.8 min on 4 vCPUs (Intel Xeon)."]}}